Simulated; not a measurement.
{"formula": "Ta4VSi3", "space_group": "I4/mcm", "property": "electric field gradients and quadrupole couplings", "method": {"name": "r²SCAN", "program": "dft", "known_error": "In our tests on 74 crystals, 83 quadrupole couplings of various elements lay typically 10% from the measured ones, and within 25% four times in five, though small ones can be far off."}, "notes": ["The gradients are for atoms at rest. Vzz is the tensor's principal value of largest size. A coupling is the size of eQVzz/h, for the isotope's tabulated quadrupole moment Q (Stone, IAEA, INDC(NDS)-0833, 2021). A site's number counts its element's sites in the structure's order.", "Spin–orbit coupling is left out, which can move the gradients at and beside Ta. In our tests it moved some heavy elements' by next to nothing, and Bi's in Bi₂Se₃ by over half."], "caution": "Some of these results are doubtful; see the notes after them.", "structure": {"cell": {"a": 9.902, "c": 4.938}, "sites": [["Ta", "16k", 0.0782, 0.22, 0], ["V", "4b", 0, 0.5, 0.25], ["Si", "4a", 0, 0, 0.25], ["Si", "8h", 0.1581, 0.6581, 0]], "relaxed_in": "r²SCAN", "starting_structure": "a calculated one, made by putting other elements into a structure from the Materials Project or the Crystallography Open Database and relaxing it with the learned potential PET-OMat"}, "values": {"sites": {"Ta": {"Vzz_1e21_V_per_m2": 5.98, "asymmetry": 0.2, "isotope": "181Ta", "quadrupole_coupling_size_MHz": 458, "highest_NQR_line_MHz": 97.8}, "V": {"Vzz_1e21_V_per_m2": -5.66, "asymmetry": 0.0, "Vzz_axis": "along c (towards a neighbouring V)", "isotope": "51V", "quadrupole_coupling_size_MHz": 7.12, "highest_NQR_line_MHz": 1.52}, "Si1": {"Vzz_1e21_V_per_m2": 3.42, "asymmetry": 0.0}, "Si2": {"Vzz_1e21_V_per_m2": 2.85, "asymmetry": 0.41}}}, "ground_state": {"method": "r²SCAN", "program": "dft", "energy_above_hull_meV_per_atom": 43, "magnetic_order": "none"}, "notes_on_the_results": {"notes": ["By Löwdin's projections, V's d orbitals hold 3.99 electrons, and dxy + dx²−y² − (dxz + dyz)/2 − dz² is −0.25, with z along the axis of Vzz. These counts move charge from anions to cations, so they compare only between sites with like neighbours, and to about 0.03 electron. A positive imbalance makes Vzz more positive, but uneven p orbitals, which aren't counted, often outweigh it.", "At Ta, Si1 and Si2, a coarser mesh of k-points may change the gradient by up to a quarter, or by 0.04 × 10²¹ V/m² where it is small.", "The remaining notes are on the crystal's structure and ground state.", "The crystal lies 43 meV per atom above another structure of this formula, one from our own calculations in space group I4/mcm too but with its atoms arranged differently."]}, "run_times": {"this_property": ["r²SCAN single point with electric field gradients (16 atoms, 1,029 k-points): 11 s on 16 vCPUs (AMD EPYC).", "r²SCAN single point with electric field gradients (16 atoms, 360 k-points): 20 s on 4 vCPUs (AMD EPYC).", "r²SCAN single point (16 atoms, 360 k-points): 33 s on 4 vCPUs (AMD EPYC).", "Together these used 6.5 vCPU-minutes."]}}